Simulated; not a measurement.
{"film": "amorphous InGaZnO₄ of low density (5.24 g/cm³)", "defect": "one added H", "method": "Plane-wave PAW DFT in VASP 6.6.1, with the potentials In_d, Ga_d_GW, Zn, O and H, at 450 eV, in a periodic amorphous cell of about 72 metal atoms, made self-consistent at the one k-point (¼, ¼, ¼). Each run begins with a rough one in PBEsol, which in a charged cell gives a BRMIX warning, as it starts from neutral atoms. Every run is a single point at a structure that r²SCAN relaxed in our DFT code, in a cell that a learned potential had quenched. A defect's structure is a minimum from a search about one site. It needn't be the lowest there, nor its charge the stable one. The cell has one defect for about 100 O, and a uniform background cancels any charge. Its O are matched to the perfect film's by the least movement, which also names any vacant site, and a distance from the defect is from the nearest of that site and its H. r²SCAN and LAK are meta-GGAs, and HSE06 is a screened hybrid. A quadrupole coupling, as NMR sees it, is C_Q = eQV_zz/h, where V_zz is the largest principal value in size of the electric field gradient at the nucleus, with the atoms at rest and no spin. η is that tensor's asymmetry, from 0 to 1, and near 1 the sign of C_Q means little. Q is 2.85783 for ²H, −25.58 for ¹⁷O, 772 for ¹¹⁵In, 107 for ⁷¹Ga and 122 for ⁶⁷Zn, in mb (Pyykkö, Mol. Phys. 116, 1328, 2018), the last good to 8%. The cores are frozen, so their polarisation is left out. The atoms described are any H, any hydroxyl's O, the nearest metal to any H on metal and, where electrons are trapped, the nearby metal or pair of metals whose spheres gain most s electrons in r²SCAN. Beside an H, those must also match the metals that hold the electrons in our DFT code. If that leaves no O or no metal, the most changed one is added, which is that within 4 Å whose 1s level the defect moves most, up or down. In, Ga and Zn count as bonded to O within 2.65, 2.35 and 2.5 Å, and to H within 2.45, 2.2 and 2.25, and H to O within 1.3.", "film's_making": "The film is modelled by 8 cubic, periodic and stoichiometric cells of 168 atoms, with no surface and no hydrogen of their own. A learned potential cooled each from a melt, at 10 K/ps from 1,900 to 700 K, in a swollen box that it then released, which left it less dense, with wider voids. r²SCAN relaxed the cells to zero pressure, though a cube keeps a shear stress of about 1 GPa, and aged them: it put a vacancy (neutral, and +2) or a proton at each O, or a hydride beside each metal atom, relaxed, undid that and relaxed again, and kept any form that was over 0.04 eV lower with no O–O or metal–metal bond. A wider search can still find lower ones. A sputtered or ALD film isn't made so, and its structure may differ.", "known_errors": "Against PySCF's r²SCAN with all electrons in 11 small molecules, the gradients at In, Ga and Zn were on average 10 to 12% too small with the usual potentials, and 2 to 4% with semicore ones, which free the next s and p shells. With either they were about 4% too small at O, and 3% too large at H. In four cells of amorphous InGaZnO₄, semicore potentials raised In's by 10%, Ga's by 9% and Zn's by 4%. No value here is corrected for that. In five defects' cells with the usual potentials, a cutoff of 600 eV or four k-points moved an element's in r²SCAN by under 1% on average. No larger cell was tried, and no second code has repeated a film.", "lab_check": "Against seven measured couplings of Zn, Ga and O in crystalline oxides and hydroxides, r²SCAN's median miss was 20%, which misses our bar of 15%, LAK's 20% and HSE06's 18%. r²SCAN's were 20 to 26% too small at three Ga, 43% at the one Zn, and up to 17% too large at three O. With semicore potentials, which we tried afterwards, its median miss was 18%. We found none at In or H, or in a film.", "series": "Quadrupole couplings: added H atoms in amorphous InGaZnO₄ of low density (5.24 g/cm³)", "cell": {"name": "cell 6, site 162", "atoms_with_no_defect": "In24 Ga24 Zn24 O96", "side_Å": 13.49, "film's_density_g/cm³": 5.24}, "charge": "+1", "hydrogen_is": "a hydroxyl", "atoms_within_4_Å_of_the_defect_or_described_below,_by_their_numbers_in_this_cell,_xyz_in_Å": "H 168: 0.00 0.00 0.00; O 162: 0.24 0.24 -0.90; O 101: 0.52 -2.30 0.39; Zn 53: -0.02 -1.30 -2.08; In 1: -0.69 1.91 -1.84; Ga 37: 2.15 -2.35 -0.41; Ga 31: -0.81 -3.32 -0.23; Zn 57: 3.37 0.51 -0.77; O 89: 3.33 -1.10 0.23; O 75: -2.61 0.95 -2.18; O 122: 0.44 3.44 0.69; O 150: 1.25 2.62 -2.03; O 117: 1.90 -2.06 -2.28; O 137: -1.01 -2.95 -1.99; O 96: -3.59 -0.67 0.65; O 157: -0.64 -0.33 -3.65; Ga 33: 1.86 3.21 -0.38; O 144: 3.26 2.15 0.12; O 138: -2.00 3.29 -0.88", "nuclei": [{"nucleus": "²H of atom 168", "is": "a hydroxyl's H", "neighbours_(and_how_many_O_each_metal_has)": "nearest O at 0.966 and 2.39 Å; its O has Zn at 1.96 Å (4 O), In at 2.13 Å (5 O)", "C_Q_MHz": {"r²SCAN": 0.301, "LAK": 0.302, "HSE06": 0.303}, "η": {"r²SCAN": 0.03, "LAK": 0.03, "HSE06": 0.03}}, {"nucleus": "¹⁷O of atom 162", "is": "a hydroxyl's O", "neighbours_(and_how_many_O_each_metal_has)": "Zn at 1.96 Å (4 O), In at 2.13 Å (5 O); H at 0.966 Å", "from_the_defect_Å": 0.97, "in_the_perfect_film": "Zn at 1.89 Å (4 O), Zn at 1.99 Å (4 O), In at 2.08 Å (5 O)", "moved_from_there_Å": 0.41, "in_the_perfect_film_in_r²SCAN": {"C_Q_MHz": 5.29, "η": 0.44}, "C_Q_MHz": {"r²SCAN": -6.41, "LAK": -6.52, "HSE06": -6.46}, "η": {"r²SCAN": 0.65, "LAK": 0.57, "HSE06": 0.67}}, {"nucleus": "⁶⁷Zn of atom 57", "is": "the most changed metal within 4 Å", "neighbours": "O at 1.87, 1.90 and 1.94 Å; nearest metal Ga at 3.12 Å", "from_the_defect_Å": 3.5, "in_the_perfect_film": "O at 1.96, 1.98, 1.99 and 2.12 Å; nearest metal Ga at 2.94 Å", "moved_from_there_Å": 0.8, "in_the_perfect_film_in_r²SCAN": {"C_Q_MHz": 10.4, "η": 0.8}, "C_Q_MHz": {"r²SCAN": 50.8, "LAK": 51.8, "HSE06": 51.3}, "η": {"r²SCAN": 0.17, "LAK": 0.16, "HSE06": 0.19}}], "other_atoms_within_4_Å": {"columns": "the atom (and its neighbours), its distance from the defect in Å, C_Q in MHz in the perfect film in r²SCAN, the same here in r²SCAN, LAK and HSE06, and η here in r²SCAN", "rows": ["O 101 (Ga2, was Ga2Zn) 2.39 -3.87 -4.94 -4.70 -5.05 0.50", "Zn 53 (4 O) 2.45 27.4 20.5 20.7 20.8 0.71", "In 1 (5 O) 2.74 349 296 291 308 0.50", "Ga 37 (4 O) 3.21 -15.4 -12.2 -12.1 -12.7 0.80", "Ga 31 (4 O) 3.43 26.9 18.9 18.9 19.7 0.69", "O 89 (GaZn2) 3.52 5.40 5.48 4.98 5.67 0.21", "O 75 (In4) 3.53 1.81 2.12 1.90 2.28 0.76", "O 122 (InGaZn) 3.54 3.96 4.07 3.72 4.23 0.63", "O 150 (In2Ga) 3.54 4.49 4.06 3.69 4.28 0.50", "O 117 (InGa2Zn) 3.61 -3.32 -3.03 -2.87 -3.15 0.07", "O 137 (InGaZn) 3.70 5.41 5.03 4.63 5.24 0.50", "O 96 (InGa2) 3.71 4.68 4.68 4.41 4.76 0.35", "O 157 (InGaZn) 3.72 3.24 2.96 2.72 3.13 0.49", "Ga 33 (4 O) 3.73 13.4 -12.8 -13.0 -13.4 0.82", "O 144 (Ga2Zn) 3.91 5.49 6.01 5.57 6.21 0.24", "O 138 (In3) 3.95 4.72 4.71 4.30 4.96 0.61"]}, "run_times": ["r²SCAN ground state, with core levels and field gradients, in VASP, 2 runs (168 to 169 atoms): 810 to 827 s each on 16 vCPUs (AMD EPYC).", "LAK ground state, with core levels and field gradients, in VASP (169 atoms): 739 s on 16 vCPUs (Intel Xeon).", "HSE06 ground state, with core levels and field gradients, in VASP (169 atoms): 2,990 s on 16 vCPUs (Intel Xeon)."]}